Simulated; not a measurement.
{"formula": "BaMoO3(SeO3)", "space_group": "P2_1/c", "property": "elastic stiffness", "method": {"name": "r²SCAN, from the stresses under strains of about 1% with the atoms relaxed, at 0 K", "program": "dft", "known_error": "In our tests of r²SCAN on semiconductors and insulators without moments, the bulk modulus was typically 6% from the measured one (167 crystals), and the shear modulus 4%, mostly too high (57)."}, "notes": ["The constants are the independent ones, in Voigt's notation, with x along a and y in the plane of a and b.", "The first three moduli are a polycrystal's, as Hill's means of Reuss's and Voigt's bounds, and they give the sound speeds and the Debye temperature. The hydrostatic bulk modulus is a single crystal's, in the limit of zero pressure. The minimum conductivity is Cahill's estimate of what vibrations alone would carry in the same solid fully disordered, at high temperature, and isn't the crystal's.", "An elastically stable crystal can still have unstable vibrations.", "The remaining notes are on the crystal's structure and ground state.", "In a wide-gap oxide of Ti, V, Nb, Ta, Mo or W, the gap in r²SCAN is typically 0 to 15% below the measured edge of absorption, by our tests."], "structure": {"cell": {"a": 6.274, "b": 10.217, "c": 8.399, "beta": 95.21}, "sites": [["Ba", "4e", 0.2335, 0.1906, 0.0124], ["Mo", "4e", 0.2731, 0.5793, 0.2319], ["Se", "4e", 0.2084, 0.6025, 0.8243], ["O", "4e", 0.0611, 0.0173, 0.2254], ["O", "4e", 0.0834, 0.7388, 0.7409], ["O", "4e", 0.1058, 0.6137, 0.0043], ["O", "4e", 0.3114, 0.088, 0.6982], ["O", "4e", 0.3163, 0.5894, 0.4414], ["O", "4e", 0.4927, 0.153, 0.3258]], "relaxed_in": "r²SCAN", "starting_structure": "a calculated one from the Materials Project"}, "values": {"bulk_modulus_GPa": 57.8, "shear_modulus_GPa": 27.5, "young_modulus_GPa": 71.3, "poisson_ratio": 0.29, "elastically_stable": true, "elastic_constants_GPa": {"C11": 90.7, "C12": 45.8, "C13": 32.7, "C22": 113, "C23": 43.8, "C33": 81.7, "C44": 42.1, "C55": 20.6, "C66": 25.3, "C15": 1.8, "C25": -0.8, "C35": -1.8, "C46": -4.1}, "density_g_per_cm3": 5.06, "hydrostatic_bulk_modulus_GPa": 56.7, "bulk_modulus_bounds_GPa": [56.7, 58.9], "shear_modulus_bounds_GPa": [26.6, 28.5], "universal_anisotropy_index": 0.4, "bulk_over_shear_modulus": 2.1, "young_moduli_along_x_y_z_GPa": [68.4, 79.6, 61.5], "linear_compressibilities_along_x_y_z_per_TPa": [6.6, 3.08, 7.95], "longitudinal_sound_speed_km_per_s": 4.32, "transverse_sound_speed_km_per_s": 2.33, "mean_sound_speed_km_per_s": 2.6, "debye_temperature_K": 315, "minimum_lattice_thermal_conductivity_W_per_m_K": 0.83}, "ground_state": {"method": "r²SCAN", "program": "dft", "energy_above_hull_meV_per_atom": 0, "magnetic_order": "none"}, "run_times": {"this_property": ["r²SCAN relaxation in a fixed cell for the elastic constants, 9 runs (36 atoms, 45 k-points): from 24 s (2 steps) to 92 s (8 steps) on 16 vCPUs (AMD EPYC), summing to 9.4 min."]}}